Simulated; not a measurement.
{"formula": "Ba4SrAu4", "space_group": "C2/m", "property": "plasma frequency and Fermi velocity", "method": {"name": "r²SCAN", "program": "The DFT code and BoltzTraP2 26.3.1", "known_error": "In our tests on 28 metals, its plasma frequencies missed the measured ones by 13% in the median and were mostly too high, most of all in the magnets Fe and FeSn, at 1.7 and 2.6 times the measured."}, "notes": ["BoltzTraP2 interpolated the bands from 1256 irreducible k-points. The sums over the Fermi surface are at 300 K, without spin–orbit coupling. The plasma frequency is Drude's, unscreened. All electrons are taken to have one mean free path λ, which isn't calculated. Correlations that make electrons heavier are left out."], "values": {"plasma_frequency_eV": 2.56, "rms_fermi_velocity_1e5_m_per_s": 3.84, "resistivity_times_mean_free_path_1e-16_ohm_m2": 30.5, "lowest_plasma_frequency_eV": 2.44, "highest_plasma_frequency_eV": 2.62, "resistivity_times_mean_free_path_along_best_axis_1e-16_ohm_m2": 29.2, "resistivity_times_mean_free_path_along_worst_axis_1e-16_ohm_m2": 33.1}, "structure": {"cell": {"a": 15.488, "b": 4.685, "c": 11.437, "beta": 119.89}, "sites": [["Ba", "4i", 0.2013, 0, 0.8094], ["Ba", "4i", 0.3917, 0, 0.6078], ["Sr", "2a", 0, 0, 0], ["Au", "4i", 0.2024, 0, 0.2935], ["Au", "4i", 0.4066, 0, 0.0989]], "relaxed_in": "r²SCAN", "starting_structure": "a calculated one from the Alexandria database"}, "ground_state": {"method": "r²SCAN", "program": "dft", "energy_above_hull_meV_per_atom": 36, "magnetic_order": "none"}, "notes_on_the_results": {"notes": ["The plasma frequency is 2.62 eV along b, 2.61 at 15° from the normal to the ab plane and 2.44 at 15° from a, with a root mean square of 2.56. On their own k-mesh, these sums have 0.68 states per eV and atom at the Fermi level.", "The resistivity times λ is 29.2 × 10⁻¹⁶ Ω m² at 11° from the normal to the ab plane, 29.5 along b and 33.1 at 11° from a, with a harmonic mean of 30.5."]}, "run_times": {"this_property": ["r²SCAN single point with band energies, 7 runs (9 atoms, 144 k-points): from 9 s (bands at 67 k-points) to 51 s (bands at 1,256 k-points) on 16 vCPUs (AMD EPYC), summing to 3.0 min.", "BoltzTraP2, band interpolation and Boltzmann transport, 4 runs (9 atoms, 5 bands): from 2 s (67 irreducible k-points) to 6 s (1,256 irreducible k-points) on 4 vCPUs (AMD EPYC), summing to 12 s.", "Together these used 50 vCPU-minutes."]}}